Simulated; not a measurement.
{"formula": "Ag2Zr(PO4)2", "space_group": "P-3", "property": "band gap under pressure", "method": {"name": "r²SCAN, from cells of slightly less and more volume with the shape and atoms relaxed, at 0 K", "program": "dft", "known_error": "In our tests of r²SCAN on nine mostly stiff crystals without moments, the gap's dE/d ln V was on average 1.0 eV from the measured one and its dE/dP 7 meV per GPa, though a soft crystal's error per GPa can be many times that."}, "notes": ["The remaining notes are on the crystal's structure and ground state.", "r²SCAN puts Cu's and Ag's filled d levels too high, so such a compound's gap is typically 0.8 to 1.5 eV too narrow, and can close."], "structure": {"cell": {"a": 5.044, "c": 8.418}, "sites": [["Ag", "2d", "1/3", "2/3", 0.3471], ["Zr", "1a", 0, 0, 0], ["P", "2d", "1/3", "2/3", 0.7886], ["O", "2d", "1/3", "2/3", 0.6105], ["O", "6g", 0.0654, 0.3631, 0.8544]], "relaxed_in": "r²SCAN", "starting_structure": "a calculated one, made by putting other elements into a structure from the Materials Project or the Crystallography Open Database and relaxing it with the learned potential PET-OMat"}, "values": {"gap_slope_with_pressure_meV_per_GPa": 24.0, "gap_slope_with_log_volume_eV": -1.64, "least_direct_gap_slope_with_log_volume_eV": -1.93, "hydrostatic_bulk_modulus_GPa": 68.3}, "ground_state": {"method": "r²SCAN", "program": "dft", "energy_above_hull_meV_per_atom": 51, "band_gap_eV": 3.43, "magnetic_order": "none"}, "notes_on_the_results": {"notes": ["With 2% less and more volume (steps of 0.02 in ln V), and the shape and atoms relaxed, the pressure changes by +1.41 and −1.32 GPa, which is a bulk modulus of 68.3 GPa. Each 1% of volume changes a by 0.51% and c by −0.03%.", "The r²SCAN gap changes by +32 meV when squeezed and by −34 meV when stretched, so dE/d ln V is −1.64 eV and dE/dP is 24.0 meV per GPa.", "The least direct gap changes by +37 meV when squeezed and by −40 meV when stretched, so its dE/d ln V is −1.93 eV and its dE/dP is 28.2 meV per GPa."]}, "run_times": {"this_property": ["r²SCAN relaxation in a fixed cell, 7 runs (13 atoms, 243 k-points): from 6 s (2 steps) to 14 s (6 steps) on 16 vCPUs (AMD EPYC), summing to 70 s.", "r²SCAN single point with band energies, 3 runs (13 atoms, bands at 49 k-points): from 12 s (48 k-points) to 14 s (75 k-points) on 4 vCPUs (AMD EPYC), summing to 39 s.", "Together these used 21 vCPU-minutes."]}}